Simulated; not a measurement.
{"formula": "BaSi(BO3)2", "space_group": "R-3", "property": "orbital make-up of the electronic states", "method": {"name": "r²SCAN, with Löwdin's projections of the states", "program": "our DFT code", "known_error": "In our tests on 61 crystals, our DFT code and VASP agreed within 0.05 eV on a centre and 1 point on a share nine times in ten, but another choice of orbitals often changes a share by 10 to 60% of itself, and typically moves a centre by 0.1 eV, or by 0.3 for an early metal's d and 0.7 for a metal's p."}, "notes": ["Our DFT code projects the states on free atoms' orbitals, made orthogonal by Löwdin's method, and our own script averages over energy, so counts and shares are approximate.", "A shell's centre is the mean energy of the middle 80% of its filled states, over all its element's atoms, and its marks are the means around their 10% and 90% points. Its count includes its share of the bonds, so a formally empty shell has one too.", "What a shell has below the lowest energy that is counted, as in the 2s bands of N, O and F, is left out, so its count can be short.", "Energies are from the valence-band top, and states are counted down to −12 eV, or −17 for Ba 5p. A shell may have gaps between its marks, so its centre is a mean and needn't be a level. Weight in a distant band can pull a mark far out, and the centre too.", "The shares of the highest filled and the lowest empty state are means over any states that are degenerate with them. Those within 0.3 eV can differ, since a flatter band nearby can outweigh that state.", "The rest of the states lies in shells that aren't named, such as most elements' outer s, or in no orbital, as between the atoms. Most metals' empty p shells aren't projected on, so their neighbours' counts and shares take in part of that weight.", "The empty d shell of Ba is projected on for the shares, and not for the counts.", "The d shell of Ba is wide enough to take in part of the neighbours' states, so its weight in the filled states can be too high.", "These states are calculated without spin–orbit coupling, which would split Ba 5p.", "The remaining notes are on the crystal's structure and ground state.", "The gap in r²SCAN is typically 20 to 30% too narrow, by our tests."], "values": {"filled_shells": {"Ba 5p": {"electrons_per_atom": 5.9, "centre_eV": -10.34, "lower_mark_eV": -10.4, "upper_mark_eV": -8.7}, "Si 3p": {"electrons_per_atom": 1.0, "centre_eV": -6.23, "lower_mark_eV": -7.7, "upper_mark_eV": -3.3}, "B 2p": {"electrons_per_atom": 1.1, "centre_eV": -4.82, "lower_mark_eV": -7.7, "upper_mark_eV": -2.2}, "O 2p": {"electrons_per_atom": 5.1, "centre_eV": -3.0, "lower_mark_eV": -7.2, "upper_mark_eV": -0.6}}, "shares_within_0.3_eV_of_the_valence_band_top_percent": {"O 2p": 94, "Ba 5d": 1, "B 2p": 1, "the rest": 4}, "shares_within_0.3_eV_of_the_conduction_band_bottom_percent": {"Ba 5d": 35, "B 2p": 28, "O 2p": 13, "Si 3p": 1, "the rest": 23}, "shares_of_the_highest_filled_state_percent": {"O 2p": 91, "B 2p": 2, "the rest": 7}, "shares_of_the_lowest_empty_state_percent": {"Ba 5d": 35, "B 2p": 29, "O 2p": 14, "the rest": 22}}, "structure": {"cell": {"a": 4.76, "c": 16.853}, "sites": [["Ba", "3a", 0, 0, 0], ["Si", "3b", 0, 0, 0.5], ["B", "6c", 0, 0, 0.2232], ["O", "18f", 0.0097, 0.4391, 0.8953]], "relaxed_in": "r²SCAN", "starting_structure": "a calculated one from the Open Quantum Materials Database"}, "ground_state": {"method": "r²SCAN", "program": "our DFT code", "energy_above_hull_meV_per_atom": 102, "magnetic_order": "none"}, "notes_on_the_results": {"notes": ["The highest energy at which Ba 5p holds most of the states is −10.17 eV, and the next band begins 0.30 eV above that."]}, "run_times": {"this_property": ["Our DFT code, r²SCAN single point with density of states, 2 runs (10 atoms, 6×6×6 k-mesh, 14×14×14 k-mesh for the density of states): 12 s each on 16 vCPUs (AMD EPYC).", "Of these, the runs added for the analysis of the shells (methods run: r²SCAN) used 3.2 vCPU-minutes.", "Of these, the runs added for the analysis of the band edges (methods run: r²SCAN) used 3.2 vCPU-minutes.", "A calculation may also rest on runs that weren't added for it."]}}